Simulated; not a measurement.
{"formula": "Rb2K4Zn2O5", "space_group": "C2/m", "property": "relaxed structure and formation energy", "method": {"name": "r²SCAN", "program": "dft", "known_error": "On oxides and halides in our tests, it missed measured formation enthalpies by 0.07 eV per atom and volumes by 1% on average. Its competing phases and elements may have used any of our builds. Put on one zero, their energies agreed within 0.13 meV per atom in nine of ten, but about one magnetic run in fifty ended in another state."}, "notes": ["A learned potential took the relaxation's first steps, and DFT finished it. No distortion of lower symmetry was looked for, except any that an order of spins or orbitals brings, so the crystal may be unstable against one.", "The hull is built from a list of measured and predicted phases of these elements, in the same method. Most of those were relaxed by a learned potential and then loosely by DFT, which in a few left the potential's cell as it was.", "A label such as K1 counts that element's sites, in the structure's order.", "The formation energy is relative to bcc Rb, bcc K, hcp Zn and O₂ molecules.", "Our list of phases has no other structure of this formula, so none was compared.", "The gap of an oxide of Zn, Cd, In or tetravalent Sn in r²SCAN is often half the real one."], "structure": {"cell": {"a": 6.776, "b": 11.671, "c": 6.676, "beta": 91.67}, "sites": [["Rb", "4i", 0.3352, 0, 0.3071], ["K", "4g", 0, 0.2301, 0], ["K", "4h", 0, 0.2234, 0.5], ["Zn", "4i", 0.2061, 0, 0.8085], ["O", "2a", 0, 0, 0], ["O", "8j", 0.1978, 0.3587, 0.2747]], "relaxed_in": "r²SCAN", "before_relaxation": {"source": "a guess, made by putting other elements into another crystal's structure, and relaxing or resizing it with learned potentials", "space_group": "C2/m", "cell": {"a": 6.762, "b": 11.68, "c": 6.665, "beta": 91.48}, "sites": [["Rb", "4i", 0.3367, 0, 0.3029], ["K", "4g", 0, 0.2308, 0], ["K", "4h", 0, 0.2224, 0.5], ["Zn", "4i", 0.2052, 0, 0.8062], ["O", "2a", 0, 0, 0], ["O", "8j", 0.1974, 0.3586, 0.2751]]}}, "values": {"formation_energy_eV_per_atom": -1.412, "energy_above_hull_meV_per_atom": 0, "cohesive_energy_eV_per_atom": 3.11, "band_gap_eV": 1.98, "gap_is_direct": false, "least_direct_gap_eV": 2.01, "density_g_per_cm3": 3.39, "volume_Å3_per_atom": 20.3, "magnetic_order": "none", "dimensions_of_bonding": 3, "is_polar": false, "nearest_neighbours_Å": {"Zn–O": 1.86, "K–O": 2.58, "Rb–O": 2.97}, "neighbours": {"Rb": "5 O (2 at 2.97, 1 at 3.02 and 2 at 3.26 Å) and 1 Zn at 3.22 Å", "K1": "5 O (1 at 2.69, 2 at 2.70 and 2 at 2.98 Å)", "K2": "4 O (2 at 2.58 and 2 at 2.68 Å) [KO₄, with angles of 98, 105, 107 and 138°]", "Zn": "3 O (2 at 1.86 and 1 at 1.92 Å) [ZnO₃ trigonal plane]", "O1": "2 Zn at 1.92 Å (180° apart), 2 K at 2.69 Å and 2 Rb at 3.02 Å", "O2": "1 Zn at 1.86 Å, 4 K at 2.58 to 2.98 Å and 2 Rb at 2.97 and 3.26 Å"}, "shortest_distances_of_other_pairs_Å": {"K–Zn": 3.3, "K–K": 3.34, "Rb–Rb": 3.36, "Rb–K": 3.64, "Zn–Zn": 3.84}, "lowest_mixture_of_other_formulas": [{"formula": "K2ZnO2", "space_group": "Ibam", "share_of_atoms": 0.385, "formation_energy_eV_per_atom": -1.481, "structure_is_from": "the Materials Project"}, {"formula": "Rb7KZn2O6", "space_group": "P-1", "share_of_atoms": 0.352, "formation_energy_eV_per_atom": -1.341, "structure_is_by_analogy": true}, {"formula": "K4ZnO3", "space_group": "P-1", "share_of_atoms": 0.264, "formation_energy_eV_per_atom": -1.388, "structure_is_from": "the Materials Project"}], "energy_above_that_mixture_meV_per_atom": -5}, "notes_on_the_results": {"notes": ["Through its 3 O, Zn shares a corner with 1 Zn (Zn–O–Zn 180°). That count leaves out Rb and K.", "The relaxed crystal is itself among the listed phases, one built by analogy with a form of Cs₂K₄Zn₂O₅.", "No moments survive from a start with parallel spins.", "The band gap is indirect, from the zone-boundary point k = (0, 1, 0) to Γ. The least direct gap lies at Γ. Here k is in the reciprocal axes of the conventional cell."]}, "run_times": {"relaxation_and_ground_state": ["The learned potential PET-MAD, first guess at the structure, which DFT may not use (13 atoms): 12 s on 4 vCPUs (AMD EPYC).", "r²SCAN single point, 2 runs (13 atoms): 11 s (32 k-points, spin-polarised) and 12 s (144 k-points) on 4 vCPUs (AMD EPYC).", "r²SCAN relaxation (13 atoms, 32 k-points, 5 steps): 23 s on 4 vCPUs (Intel Xeon).", "r²SCAN single point with band energies (13 atoms, 32 k-points, bands at 83 k-points): 10 s on 16 vCPUs (Intel Xeon).", "r²SCAN single point with band energies (13 atoms, 32 k-points, bands at 18 k-points): 9 s on 4 vCPUs (AMD EPYC).", "Together these used 7.1 vCPU-minutes."]}}